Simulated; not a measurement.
{"formula": "In3(PO4)2", "space_group": "I-43d", "property": "band gap", "method": {"name": "HSE06, without phonons or spin–orbit coupling, but for the values that name the coupling", "program": "dft"}, "values": {"band_gap_eV": 4.48, "gap_type": "direct", "valence_top_at": "Γ", "conduction_bottom_at": "Γ", "least_direct_gap_eV": 4.48, "band_gap_with_spin_orbit_eV": 4.48}, "structure": {"cell": {"a": 11.165}, "sites": [["In", "24d", 0.2558, 0, 0.25], ["P", "16c", 0.0452, 0.0452, 0.0452], ["O", "16c", 0.214, 0.214, 0.214], ["O", "48e", 0.0376, 0.3812, 0.1263]], "relaxed_in": "r²SCAN", "starting_structure": "a measured one from the Crystallography Open Database"}, "ground_state": {"method": "r²SCAN", "program": "dft", "energy_above_hull_meV_per_atom": 0, "band_gap_eV": 3.76, "magnetic_order": "none"}, "notes_on_the_results": {"notes": ["Spin–orbit coupling doesn't change the gap in r²SCAN on this structure, and so is taken not to change HSE06's."], "on_the_method": {"known_error": "In our tests on crystals other than halides to which it gave 4 to 6 eV, HSE06 missed 14 measured band gaps by 0.4 eV on average, nearly always too narrow, and 28 edges of absorption by as much, either way."}}, "run_times": {"this_property": ["HSE06 single point with band energies (52 atoms, 2×2×2 k-mesh, bands at 1 k-point): 72 s on 16 vCPUs (AMD EPYC).", "r²SCAN+SOC single point with band energies (52 atoms, 3×3×3 k-mesh, with a search for the band edges over many further k-points): 3.8 min on 16 vCPUs (AMD EPYC).", "Together these used 80 vCPU-minutes.", "Of these, the runs added for a study of the band edges with spin–orbit coupling (methods run: r²SCAN+SOC) used 61 vCPU-minutes.", "A calculation may also rest on runs that weren't added for it."]}}